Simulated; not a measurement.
{"formula": "ZrTiSi", "space_group": "I4/mmm", "property": "relaxed structure and formation energy", "method": {"name": "r²SCAN", "program": "dft", "known_error": "On alloys and other crystals with few anions or none in our tests, it missed measured formation enthalpies by 0.05 eV per atom and volumes by 1.5% on average. Its competing phases and elements may have used any of our builds. Put on one zero, their energies agreed within 0.13 meV per atom in nine of ten, but about one magnetic run in fifty ended in another state."}, "notes": ["A learned potential took the relaxation's first steps, and DFT finished it. No distortion of lower symmetry was looked for, except any that an order of spins or orbitals brings, so the crystal may be unstable against one.", "The hull is built from a list of measured and predicted phases of these elements, in the same method. Most of those were relaxed by a learned potential and then loosely by DFT, which in a few left the potential's cell as it was.", "In our tests the cohesive energies of 22 transition metals missed by 0.4 eV per atom on average, and a compound carries its elements' errors in proportion.", "The states at the Fermi level are averaged over about 0.1 eV.", "The formation energy is relative to ω-Zr (lower in r²SCAN than its usual form), ω-Ti (lower in r²SCAN than its usual form) and diamond Si.", "r²SCAN can give a metal moments that are too large, or that the real one lacks, and can choose the wrong order."], "caution": "Some of these results are doubtful; see the notes after them.", "values": {"formation_energy_eV_per_atom": -0.827, "energy_above_hull_meV_per_atom": 14, "cohesive_energy_eV_per_atom": 5.84, "band_gap_eV": 0.0, "states_at_fermi_level_per_eV_per_atom": 0.51, "unenhanced_sommerfeld_coefficient_mJ_per_K2_per_mol_of_atoms": 1.19, "density_g_per_cm3": 5.22, "volume_Å3_per_atom": 17.71, "magnetic_order": "antiferromagnetic", "kind_of_order_is_decided_in_this_method": true, "net_moment_μB_per_formula_unit": 0.0, "dimensions_of_bonding": 3, "is_polar": false, "nearest_neighbours_Å": {"Ti–Ti": 2.69, "Ti–Si": 2.7, "Zr–Si": 2.78}, "neighbours": {"Zr": "5 Si (4 at 2.78 and 1 at 2.81 Å), 4 Ti at 3.24 Å and 4 Zr at 3.42 Å", "Ti": "4 Ti at 2.69 Å, 4 Si at 2.70 Å and 4 Zr at 3.24 Å [distorted cuboctahedron]", "Si": "4 Ti at 2.70 Å and 5 Zr (4 at 2.78 and 1 at 2.81 Å)"}, "shortest_distances_of_other_pairs_Å": {"Si–Si": 3.8}, "lowest_mixture_of_other_formulas": [{"formula": "Zr3Ti2Si3", "space_group": "P6_3/mcm", "share_of_atoms": 0.889, "formation_energy_eV_per_atom": -0.894, "structure_is_from": "the Materials Project"}, {"formula": "Ti", "share_of_atoms": 0.111}], "energy_above_that_mixture_meV_per_atom": -33}, "structure": {"cell": {"a": 3.803, "c": 14.694}, "sites": [["Zr", "4e", 0, 0, 0.1783], ["Ti", "4c", 0, 0.5, 0], ["Si", "4e", 0, 0, 0.3697]], "relaxed_in": "r²SCAN", "before_relaxation": {"source": "a calculated one from the Alexandria database", "space_group": "I4/mmm", "cell": {"a": 3.774, "c": 14.81}, "sites": [["Zr", "4e", 0, 0, 0.1789], ["Ti", "4c", 0, 0.5, 0], ["Si", "4e", 0, 0, 0.3695]]}}, "notes_on_the_results": {"notes": ["The crystal lies 14 meV per atom above another structure of this formula, one from OQMD in space group P-62m. That structure has a formation energy of −0.842 eV per atom and 17.6 Å³ per atom, and is listed with 9 atoms in its primitive cell. On its own mesh of k-points, that structure's gap is zero in r²SCAN."]}, "run_times": {"relaxation_and_ground_state": ["The learned potential PET-MAD, first guess at the structure, which DFT may not use (6 atoms): 20 s on 4 vCPUs (AMD EPYC).", "r²SCAN single point, 7 runs: from 7 s (6 atoms, 100 k-points, spin-polarised) to 26 s (6 atoms, 800 k-points, spin-polarised) on 4 vCPUs (Intel Xeon), summing to 90 s.", "r²SCAN single point, 8 runs (spin-polarised): from 5 s (12 atoms, 200 k-points, light settings) to 69 s (24 atoms, 200 k-points) on 16 vCPUs, summing to 3.5 min.", "r²SCAN relaxation, 4 runs (spin-polarised, 5 steps): from 13 s (12 atoms, 400 k-points) to 2.4 min (24 atoms, 100 k-points) on 16 vCPUs, summing to 4.0 min.", "r²SCAN single point, 2 runs (spin-polarised, light settings): 51 s (6 atoms, 400 k-points) and 68 s (12 atoms, 196 k-points) on 4 vCPUs (Intel Xeon).", "r²SCAN single point with band energies (12 atoms, 400 k-points, bands at 123 k-points, spin-polarised): 45 s on 16 vCPUs (Intel Xeon).", "Together these used 2.5 vCPU-hours."]}}